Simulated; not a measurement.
{"formula": "TaCoRhGa", "space_group": "F-43m", "property": "magnetic moments under pressure", "method": {"name": "r²SCAN, from cells of slightly less and more volume with the shape and atoms relaxed, at 0 K", "program": "dft", "known_error": "In our tests of r²SCAN on three strongly magnetic metals, the net moment's fall with pressure was within 12% of the measured one in two of them, but three times too small in YFe₂, and in 29 crystals whose d ln m/d ln V was 1 or more, another meta-GGA found no magnetic order in half, and typically differed by a factor of two in the rest."}, "notes": ["The values leave out spin–orbit coupling.", "The remaining notes are on the crystal's structure and ground state.", "r²SCAN puts the magnetic metals Cr, Fe and Co too low in energy beside many of their compounds, so one that has been made can seem unstable, most of all where that element is among its competing phases.", "r²SCAN can give a metal moments that are too large, or that the real one lacks, and can choose the wrong order."], "caution": "The crystal's structure or ground state is in some doubt; see the notes after the results.", "values": {"log_moment_slope_with_log_volume": 0.24, "hydrostatic_bulk_modulus_GPa": 220}, "structure": {"cell": {"a": 6.089}, "sites": [["Ta", "4a", 0, 0, 0], ["Co", "4c", 0.25, 0.25, 0.25], ["Rh", "4d", 0.75, 0.75, 0.75], ["Ga", "4b", 0.5, 0.5, 0.5]], "relaxed_in": "r²SCAN", "starting_structure": "a calculated one from the Alexandria database"}, "ground_state": {"method": "r²SCAN", "program": "dft", "energy_above_hull_meV_per_atom": 38, "magnetic_order": "ferromagnetic"}, "notes_on_the_results": {"notes": ["With 2% less and more volume (steps of 0.02 in ln V), and the shape and atoms relaxed, in the same magnetic order, the pressure changes by +4.60 and −4.19 GPa, which is a bulk modulus of 220 GPa.", "The integral of the spin density's size, which is 0.55 μB per atom, changes by −0.48% when squeezed and by +0.50% when stretched, so d ln m/d ln V is 0.24. The net moment doesn't change.", "The remaining notes are on the crystal's structure and ground state.", "The crystal's relaxation moved far from the starting structure.", "The crystal's relaxation began in space group I-4m2 with 4 atoms in the primitive cell, and ended within 0.03 Å of the higher symmetry of space group F-43m.", "The gap depends on the magnetic order: on the k-points of the final runs in r²SCAN, an order with opposed spins at +16.5 meV per Co has a gap of about 0.3 eV, where the given order has none."]}, "run_times": {"this_property": ["r²SCAN relaxation in a fixed cell, 5 runs (4 atoms, 16×16×16 k-mesh, spin-polarised, 1 step): 16 to 18 s each on 16 vCPUs (AMD EPYC), summing to 86 s."]}}